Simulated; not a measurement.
{"formula": "La2Au3Zn4Ge", "space_group": "P-4m2", "property": "relaxed structure and formation energy", "method": {"name": "r²SCAN", "program": "our DFT code", "known_error": "On alloys and other crystals with few anions or none in our tests, it missed measured formation enthalpies by 0.05 eV per atom and volumes by 1.5% on average. Its competing phases and elements may have used any of our builds. Put on one zero, their energies agreed within 0.13 meV per atom in nine of ten, but about one magnetic run in fifty ended in another state."}, "notes": ["A learned potential took the relaxation's first steps, and DFT finished it. No distortion of lower symmetry was looked for, except any that an order of spins or orbitals brings, so the crystal may be unstable against one.", "The values with spin–orbit coupling rest on a further run, with no atom moved. All the others leave it out. In our tests on six compounds, our DFT code and VASP differed by 0.01 eV per atom on average in the coupling's effect on the formation energy.", "The hull is built from a list of measured and predicted phases of these elements, in the same method. Most of those were relaxed by a learned potential and then loosely by DFT, which in a few left the potential's cell as it was.", "In our tests the cohesive energies of 22 transition metals missed by 0.4 eV per atom on average, and a compound carries its elements' errors in proportion.", "The states at the Fermi level are averaged over about 0.1 eV.", "A label such as Au1 counts that element's sites, in the structure's order.", "The formation energy is relative to double hcp La, fcc Au, hcp Zn and diamond Ge.", "Our list of phases has no other structure of this formula, so none was compared."], "structure": {"cell": {"a": 4.399, "c": 10.577}, "sites": [["La", "2g", 0, 0.5, 0.2463], ["Au", "1a", 0, 0, 0], ["Au", "2g", 0, 0.5, 0.6318], ["Zn", "1c", 0.5, 0.5, 0.5], ["Zn", "1d", 0, 0, 0.5], ["Zn", "2g", 0, 0.5, 0.8706], ["Ge", "1b", 0.5, 0.5, 0]], "relaxed_in": "r²SCAN", "before_relaxation": {"source": "a calculated one from the Alexandria database", "space_group": "P-4m2", "cell": {"a": 4.418, "c": 10.776}, "sites": [["La", "2g", 0, 0.5, 0.2452], ["Au", "1a", 0, 0, 0], ["Au", "2g", 0, 0.5, 0.6347], ["Zn", "1c", 0.5, 0.5, 0.5], ["Zn", "1d", 0, 0, 0.5], ["Zn", "2g", 0, 0.5, 0.8706], ["Ge", "1b", 0.5, 0.5, 0]]}}, "values": {"formation_energy_eV_per_atom": -0.587, "energy_above_hull_meV_per_atom": 50, "cohesive_energy_eV_per_atom": 3.38, "band_gap_eV": 0.0, "states_at_fermi_level_per_eV_per_atom": 0.64, "unenhanced_sommerfeld_coefficient_mJ_per_K2_per_mol_of_atoms": 1.51, "density_g_per_cm3": 9.76, "volume_Å3_per_atom": 20.47, "magnetic_order": "none", "formation_energy_with_spin_orbit_eV_per_atom": -0.606, "band_gap_with_spin_orbit_eV": 0.0, "states_at_fermi_level_with_spin_orbit_per_eV_per_atom": 0.6, "dimensions_of_bonding": 3, "is_polar": false, "nearest_neighbours_Å": {"Au–Zn": 2.53, "Zn–Ge": 2.59, "La–Zn": 3.35}, "neighbours": {"La": "8 Zn (4 at 3.35 and 4 at 3.47 Å), 6 Au (4 at 3.37 and 2 at 3.41 Å) and 2 Ge at 3.41 Å", "Au1": "4 Zn at 2.59 Å, 4 Ge at 3.11 Å and 4 La at 3.41 Å [distorted cuboctahedron]", "Au2": "5 Zn (1 at 2.53 and 4 at 2.60 Å) and 4 La at 3.37 Å", "Zn1 and Zn2": "4 Au at 2.60 Å, 4 Zn at 3.11 Å and 4 La at 3.47 Å [distorted cuboctahedron]", "Zn3": "3 Au (1 at 2.53 and 2 at 2.59 Å), 2 Ge at 2.59 Å and 4 La at 3.35 Å", "Ge": "4 Zn at 2.59 Å, 4 Au at 3.11 Å and 4 La at 3.41 Å [distorted cuboctahedron]"}, "lowest_mixture_of_other_formulas": [{"formula": "LaAu2Zn2", "space_group": "I4/mmm", "share_of_atoms": 0.357, "formation_energy_eV_per_atom": -0.622, "structure_is_from": "OQMD"}, {"formula": "LaAu2Zn9", "space_group": "I4_1/amd", "share_of_atoms": 0.343, "formation_energy_eV_per_atom": -0.356, "structure_is_from": "Alexandria"}, {"formula": "LaAuGe", "space_group": "P6_3mc", "share_of_atoms": 0.3, "formation_energy_eV_per_atom": -0.977, "structure_is_from": "the Materials Project"}], "energy_above_that_mixture_meV_per_atom": 50}, "notes_on_the_results": {"notes": ["No lower state came from starting with parallel or opposed spins."]}, "run_times": {"relaxation_and_ground_state": ["The learned potential PET-MAD, first guess at the structure, which DFT may not use (10 atoms): 10 s on 4 vCPUs (Intel Xeon).", "Our DFT code, r²SCAN single point, 8 runs (10 atoms): from 13 s (192 k-points, light settings) to 38 s (192 k-points, spin-polarised, light settings) on 4 vCPUs (AMD EPYC), summing to 3.1 min.", "Our DFT code, r²SCAN single point, 4 runs (20 atoms, spin-polarised, light settings): from 17 s (98 k-points) to 38 s (96 k-points) on 16 vCPUs (AMD EPYC), summing to 1.7 min.", "Our DFT code, r²SCAN relaxation (10 atoms, 196 k-points, 6 steps): 16 s on 16 vCPUs (AMD EPYC).", "Our DFT code, r²SCAN single point with band energies (10 atoms, 256 k-points, bands at 121 k-points): 15 s on 16 vCPUs (AMD EPYC).", "Our DFT code, r²SCAN single point with density of states (10 atoms, 147 k-points, 1,176-point k-mesh for the density of states): 16 s on 16 vCPUs (AMD EPYC).", "Our DFT code, r²SCAN+SOC single point with density of states (10 atoms, 147 k-points, 1,176-point k-mesh for the density of states): 59 s on 16 vCPUs (AMD EPYC).", "Together these used 68 vCPU-minutes."]}}